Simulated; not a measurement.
{"formula": "Se", "space_group": "P3_121", "property": "point defect", "of": {"defect": "interstitial Cu"}, "method": {"name": "DD-RSH-CAM supercell at one k-point, with the atoms held where r²SCAN+rVV10 left them after a search in PBEsol, and corrected for its size", "program": "VASP 6.6.1, with our DFT code for the band gap and the permittivities, and pydefect 0.10.1 for the correction", "known_error": "This sort of defect wasn't checked systematically, but donors' levels deeper than 0.1 eV were 0.4 eV from measured ones on average, and anion vacancies' 0.2 eV."}, "notes": ["Charges from +3 to −3 were calculated, in a supercell of 54 atoms whose images lie 12.5 Å apart. There, at one mean-value k-point, away from Γ, VASP relaxed nine defect structures with PBEsol, and then, with r²SCAN+rVV10, the best at each charge that the defect held. A relaxation stops, often at its first step in the second functional, once it is predicted to gain under 4 meV more in the first or 8 meV in the second, and that gain is counted. One that runs out of steps may have up to 50 meV left. The size correction (after Kumagai and Oba) uses a static permittivity of 9.9 to 15.6 by axis.", "Each charge's spin was chosen in PBEsol, at a k-point that splits degenerate levels, so a higher one may be the true one. Only the nearest neighbours are listed, so longer bonds may be left out."], "caution": "Some of these results are doubtful; see the notes after them.", "structure": {"cell": {"a": 4.299, "c": 5.036}, "sites": [["Se", "3a", 0.2282, 0, "1/3"]], "relaxed_in": "r²SCAN+rVV10", "starting_structure": "a measured one from the Crystallography Open Database"}, "values": {"host_band_gap_eV": 1.62, "stable_charges": [1, 0, -1, -2], "transition_levels": [{"charges": "+1/0", "above_valence_band_eV": 1.16, "below_conduction_band_eV": 0.46}, {"charges": "0/-1", "above_valence_band_eV": 1.33, "below_conduction_band_eV": 0.29}, {"charges": "-1/-2", "above_valence_band_eV": 1.58, "below_conduction_band_eV": 0.05}]}, "ground_state": {"method": "r²SCAN+rVV10", "program": "our DFT code", "energy_above_hull_meV_per_atom": 0, "magnetic_order": "none"}, "notes_on_the_results": {"notes": ["VASP then ran DD-RSH-CAM on five of the defect's structures and on the perfect cell, with the atoms held. Those are the states that were stable in r²SCAN or might become so, and the hybrid hasn't tested any other charge. The valence-band top is the perfect cell's highest level, moved by r²SCAN's step from its k-point to the true top, and the gap of 1.6 eV is DD-RSH-CAM's by our DFT code. DD-RSH-CAM's share of exact exchange falls from 100% at short range to 9% at long range, which is the inverse of the crystal's electronic permittivity, and is half way between at 0.4 Å.", "As the Fermi level rises through the gap, the defect's charge goes from +1 to 0, then −1, then −2. (+1/0) lies 1.16 eV above the valence-band top and 0.46 eV below the conduction-band bottom. (0/−1) lies 1.33 eV above the valence-band top and 0.29 eV below the conduction-band bottom. (−1/−2) lies 1.58 eV above the valence-band top and 0.05 eV below the conduction-band bottom.", "Counting from the valence-band top, the study from r²SCAN+rVV10's energies, in HSE06's gap of 1.6 eV, has (+1/0) at 0.81 eV; (0/−1) at 1.05 eV; (−1/−3) at 1.50 eV. That puts (+1/0) 0.76 eV, (0/−1) 0.52 eV and (−1/−3) 0.07 eV below HSE06's conduction-band bottom.", "At a charge of +1, it has 5 Se at 2.33 to 2.69 Å. At a charge of 0, with one unpaired electron and 73% of the atoms' spin on two Se and one Cu, it has 4 Se at 2.35 to 2.54 Å, and one Se atom has moved 1.0 Å away from it. At a charge of −1, it has 5 Se at 2.38 to 2.66 Å, and 2 Se atoms have moved 0.7 to 0.9 Å off their sites. At a charge of −2, with one unpaired electron and 67% of the atoms' spin on one Cu, it has 5 Se at 2.43 to 2.75 Å, and one Se atom has moved 1.4 Å off its site.", "Where Cu has a partly filled d or f shell, its levels are less sure, since its structures and spins are r²SCAN's, and a hybrid too can misplace such a shell. That near the conduction-band bottom, and at so high a charge, (−1/−2) may not lie in the gap at all, given the error of the correction for the cell's size.", "The charge 0 is stable by only 0.09 eV, which is within this method's error, so it may not be stable at all.", "The remaining notes are on the crystal's structure and ground state.", "At its size, the gap in r²SCAN+rVV10 is typically 20 to 40% too narrow, by our tests, and can be under half the real one."]}, "run_times": {"this_property": ["Our DFT code, r²SCAN DFPT permittivity and Born charges with their ground state (3 atoms, 288 k-points, 12×12×12 k-mesh for the density and further k-points of its own for the field's response): 95 s on 4 vCPUs (AMD EPYC).", "Our DFT code, RPA@r²SCAN dielectric matrix at one q-point with its ground state (3 atoms, 9 k-points, 724 empty bands, 150 eV screening cutoff): 13 s on 4 vCPUs (AMD EPYC).", "Our DFT code, DD-RSH-CAM single point (3 atoms, 243 k-points): 28 s on 16 vCPUs (AMD EPYC).", "Our DFT code, DD-RSH-CAM's screened stand-in single point with band energies (3 atoms, 243 k-points, bands at 5 k-points): 47 s on 16 vCPUs (AMD EPYC).", "Our DFT code, r²SCAN single point, 2 runs (3 atoms): 6 s (135 k-points) and 7 s (486 k-points) on 4 vCPUs (AMD EPYC).", "Our DFT code, r²SCAN single point with band energies, 6 runs (3 atoms): from 5 s (135 k-points, bands at 32 k-points) to 8 s (135 k-points, bands at 106 k-points) on 4 vCPUs (AMD EPYC), summing to 39 s.", "Our DFT code, HSE06 single point with band energies (3 atoms, 243 k-points, bands at 5 k-points): 43 s on 16 vCPUs (AMD EPYC).", "Our DFT code, r²SCAN DFPT Γ-point phonons, permittivity and Born charges with their ground state (3 atoms, 288 k-points, 12×12×12 k-mesh for the density and further k-points of its own for the field's response): 79 s on 4 vCPUs (AMD EPYC).", "pydefect, finite-size charge corrections, 15 runs: 2 to 3 s each on 4 vCPUs, summing to 33 s.", "Its runs, timed or not, include those on the perfect crystal, and the semilocal search for the defect's structures."]}}